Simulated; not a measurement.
{"formula": "SrIn2PaCl8", "space_group": "Pmmm", "property": "magnetic ordering temperature, exchange couplings and magnons", "method": {"name": "r²SCAN+rVV10 fit to collinear orders' energies, with a classical Monte Carlo", "program": "The DFT code and UppASD 6.0.2", "known_error": "Our tests had too few crystals with such spins to give its error."}, "notes": ["The couplings are from the energies of collinear orders, with the relaxed crystal held. 14 runs were made, in cells of up to 24 atoms. The k-meshes have 24 to 36 points.", "The Curie–Weiss temperature is much rougher than an ordering temperature, and can have the wrong sign where couplings compete.", "With the same couplings, quantum spins S would have mean-field and Curie–Weiss temperatures (S + 1)/S times as large as these classical ones.", "The remaining notes are on the crystal's structure and ground state.", "Few compounds of Pa have been made, so a missing competing phase is likelier than usual.", "A partly filled 5f shell has several states in r²SCAN, and a calculation can end in one that is up to 0.1 eV per atom above the lowest, with another gap and another ranking of the magnetic orders. An order of the 5f electrons can distort a crystal far more here than it really does: in our tests it strained a cubic one by 3.5%.", "r²SCAN puts the filled 5f levels of protactinium too high and the empty ones too low, so the real gap may be much wider than r²SCAN's, as it was by 1.5 to 2 eV in our tests of three dioxides.", "With spin–orbit coupling a gap in r²SCAN+rVV10 is usually too narrow, so it needn't be nearer the real one than the gap without.", "r²SCAN+rVV10 can choose the wrong magnetic order, or give one to a crystal that really has none."], "caution": "Some of these results are doubtful; see the notes after them.", "values": {"neel_temperature_K": null}, "structure": {"cell": {"a": 4.846, "b": 7.435, "c": 9.627}, "sites": [["Sr", "1a", 0, 0, 0], ["In", "2t", 0.5, 0.5, 0.2405], ["Pa", "1c", 0, 0, 0.5], ["Cl", "2o", 0.5, 0.2361, 0], ["Cl", "2p", 0.5, 0.2067, 0.5], ["Cl", "4u", 0, 0.2204, 0.2723]], "relaxed_in": "r²SCAN+rVV10", "starting_structure": "a calculated one from the Alexandria database"}, "ground_state": {"method": "r²SCAN+rVV10", "program": "dft", "energy_above_hull_meV_per_atom": 53, "magnetic_order": "antiferromagnetic"}, "notes_on_the_results": {"notes": ["Because of the f moments of Pa, none of the figures below is given as a value.", "They are fitted to E = −Σ J e·e over pairs of unit vectors, so a positive J favours parallel spins. There are 4 couplings, out to 9.6 Å, which take in those of longer bonds. Of the couplings, 1 is too small to tell from none, and taken as none. The fit misses the energies by 0.00 meV per spin, where those energies span 4.4 meV per spin. The spins are Pa 1.0 μB, by the orders' net moments. Spin–orbit coupling is left out, and the functional describes the f moments of Pa badly, so what follows may be far from the truth.", "The chief couplings in meV, each with the first atom's number of such neighbours and how their spins lie: Pa–Pa −2.21 (2 at 4.85 Å, opposed), 0.00 (2 at 7.44 Å, parallel), −0.01 (4 at 8.87 Å, opposed).", "All of one atom's couplings add up to: Pa +4.44 meV. In such a sum each counts as positive where it favours this order. In the model, parallel spins lie 4.4 meV per spin above this order, with the structure held.", "In the model this order is stable against every small turn, so no spiral, canting or other order lies lower.", "In a classical Monte Carlo (UppASD) it orders at 1.5 K, against 17 K in mean field. Its couplings of over a twentieth of the strongest join the spins only into chains. The Monte Carlo's figure then rests on what little holds the order together, and on the shape of the sample that was simulated, so it isn't given as a value. Whether and where the real crystal orders would also depend on quantum fluctuations and on the anisotropy, which is left out. The Curie–Weiss temperature is −17 K for these classical spins.", "Magnons, by UppASD's linear spin-wave theory without anisotropy: their band is 8.9 meV wide, and long waves travel at 6.5 km/s in the fastest direction. The long waves' speed in the slowest direction couldn't be settled.", "The remaining notes are on the crystal's structure and ground state.", "The crystal's relaxation began in space group P2/m with 12 atoms in the primitive cell, and ended within 0.03 Å of the higher symmetry of space group Pmmm.", "The crystal's strongest bonds, judged by their lengths, formed layers before its relaxation, and now form a three-dimensional network.", "The ground state's moments on protactinium are the spins alone, without the orbital moments that spin–orbit coupling brings. The real moments on protactinium, and their order, may be quite different, or they may vanish."]}, "run_times": {"this_property": ["r²SCAN+rVV10 single point, 14 runs (24 atoms, spin-polarised): from 20 s (30 k-points) to 40 s (36 k-points) on 16 vCPUs (Intel Xeon), summing to 6.0 min.", "UppASD, classical Heisenberg Monte Carlo temperature scan with the model's ground state and spin waves (2 spins and 8 couplings per cell, supercells of some thousands of spins): 23 s on 16 vCPUs (AMD EPYC).", "Together these used 1.7 vCPU-hours."]}}